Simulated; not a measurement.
{"formula": "Ba3Sr3Ag2In", "space_group": "P-62m", "property": "magnetic moments under pressure", "method": {"name": "r²SCAN, from cells of slightly less and more volume with the shape and atoms relaxed, at 0 K", "program": "dft", "known_error": "In our tests of r²SCAN on three strongly magnetic metals, the net moment's fall with pressure was within 12% of the measured one in two of them, but three times too small in YFe₂, and in 29 crystals whose d ln m/d ln V was 1 or more, another meta-GGA found no magnetic order in half, and typically differed by a factor of two in the rest."}, "caution": "Some of these results are doubtful; see the notes after them.", "values": {"log_moment_slope_with_log_volume": null, "hydrostatic_bulk_modulus_GPa": 18.7}, "structure": {"cell": {"a": 8.823, "c": 5.507}, "sites": [["Ba", "3f", 0.4084, 0, 0], ["Sr", "3g", 0.7413, 0, 0.5], ["Ag", "2d", "1/3", "2/3", 0.5], ["In", "1a", 0, 0, 0]], "relaxed_in": "r²SCAN", "starting_structure": "a calculated one from the Alexandria database"}, "ground_state": {"method": "r²SCAN", "program": "dft", "energy_above_hull_meV_per_atom": 51, "magnetic_order": "ferromagnetic", "kind_of_order_is_decided_in_this_method": false}, "notes_on_the_results": {"notes": ["With 2% less and more volume (steps of 0.02 in ln V), and the shape and atoms relaxed, in the same magnetic order, the pressure changes by +0.39 and −0.36 GPa, which is a bulk modulus of 18.7 GPa. Each 1% of volume changes a by 0.36% and c by 0.29%.", "The integral of the spin density's size, which is 0.18 μB per atom, changes by −4.44% when squeezed and by +2.63% when stretched. Those make no single slope, as where the spin state changes. The squeezed side alone gives a d ln m/d ln V of 2.22 and the stretched side 1.31, and neither counts as a result.", "Its elastic constants didn't settle whether the structure is mechanically stable, and these results are for it with its symmetry kept.", "The remaining notes are on the crystal's structure and ground state.", "The magnetic order is undecided, since the lowest states are too close to rank with confidence. DFT often gives a metal weak moments that the real one lacks, so this one's may not be real."]}, "run_times": {"this_property": ["r²SCAN relaxation in a fixed cell, 7 runs (9 atoms, 324 k-points, spin-polarised): from 40 s (1 step) to 70 s (3 steps) on 16 vCPUs (Intel Xeon), summing to 6.5 min."]}}